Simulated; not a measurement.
{"formula": "MgSn5Te6", "space_group": "C2/m", "property": "point defect", "of": {"defect": "Te vacancy", "site": ["Te", "8j", 0.2408, 0.1602, 0.2406]}, "method": {"name": "r²SCAN+rVV10 supercell at one k-point, searched from several starting structures in PBEsol, corrected for its size, and set against HSE06's band edges", "program": "VASP 6.6.1, with our DFT code for the band edges and the permittivity, and pydefect 0.10.1 for the correction", "known_error": "Seven anion vacancies' levels were 0.6 eV from measured ones on average; formation energies were 0.5 eV off for Schottky and Frenkel pairs, nearly all in halides, and a like calculation of neutral oxygen vacancies was 0.8 eV off."}, "caution": "Some of these results are doubtful; see the notes after them.", "structure": {"cell": {"a": 7.681, "b": 13.292, "c": 7.7, "beta": 109.5}, "sites": [["Mg", "2a", 0, 0, 0], ["Sn", "2d", 0, 0.5, 0.5], ["Sn", "4g", 0, 0.3329, 0], ["Sn", "4h", 0, 0.166, 0.5], ["Te", "4i", 0.2407, 0, 0.7546], ["Te", "8j", 0.2408, 0.1602, 0.2406]], "relaxed_in": "r²SCAN+rVV10", "starting_structure": "a calculated one from the Alexandria database"}, "values": {"host_band_gap_eV": 0.38, "stable_charges": null, "transition_levels": [{"charges": "+2/+1", "above_valence_band_eV": null, "below_conduction_band_eV": null}], "formation_energy_with_fermi_level_at_valence_band_top_eV": {"+2": 1.48, "+1": null}, "formation_energy_with_fermi_level_in_mid_gap_eV": null, "growth_for_these_energies": {"favours_the_defect": "most", "chemical_potentials_from_elements_at_0_K_eV": {"Te": -0.57}, "in_equilibrium_with": ["the phases into which the crystal would decompose, in its place", "elemental Sn", "solid SnTe from the Materials Project"]}, "opposite_growth": {"chemical_potentials_from_elements_at_0_K_eV": {"Te": -0.09}, "in_equilibrium_with": ["the phases into which the crystal would decompose, in its place", "solid MgTe from the Materials Project", "solid MgTe₂ from the Materials Project"], "adds_to_formation_energy_eV": 0.48}, "unpaired_electrons": {"+2": 0, "+1": 1}}, "ground_state": {"method": "r²SCAN+rVV10", "program": "our DFT code", "energy_above_hull_meV_per_atom": 20, "magnetic_order": "none"}, "notes_on_the_results": {"notes": ["Charges from +2 to 0 were calculated, in a supercell of 48 atoms whose images lie 11.7 Å apart. There, at one mean-value k-point, away from Γ, VASP relaxed eight defect structures with PBEsol, and then, with r²SCAN+rVV10, the best at each charge that the defect held. A relaxation stops, often at its first step in the second functional, once it is predicted to gain under 4 meV more in the first or 8 meV in the second, and that gain is counted. One that runs out of steps may have up to 50 meV left. The size correction (after Kumagai and Oba) uses a static permittivity of over 200, from our DFT code's perturbation theory with r²SCAN. That functional gives this crystal a direct gap of only 0.47 eV, so the permittivity is a rough one, from a coarse k-mesh that avoids the points of high symmetry. Of two sites it is on the one that is lowest at a charge of +2, by 0.37 eV in PBEsol. Its other charges were started only there, and on another site its levels may differ.", "Aligned by the mean electrostatic potential, HSE06's valence-band top lies 0.12 eV below r²SCAN+rVV10's, and its conduction-band bottom 0.06 eV above r²SCAN+rVV10's, whose gap is 0.20 eV with the supercell's settings. These values leave out spin–orbit coupling, which narrows the ground state's gap by 0.05 eV. Unless it is said below, a deep level stays put while those edges move, so its depth changes by that edge's shift.", "At a charge of +2, its nearest Mg (at first 3.02 Å away) moves about 0.35 Å outwards, and its 5 nearest Sn (at first 3.14 to 3.26 Å away) move by under 0.05 Å on average. At a charge of 0, its nearest Mg (at first 3.02 Å away) moves about 0.25 Å outwards, and its 5 nearest Sn (at first 3.14 to 3.26 Å away) move by up to 0.6 Å inwards.", "These energies put the crystal 20 meV per atom above its competing phases of other formulas, which is within the functional's error, so it is taken as level with them, which narrows the chemical potentials' range or fixes them.", "No run was made at a negative charge, since the search stops where PBEsol shows no level of the defect's own for more electrons, so such a state isn't ruled out.", "The charge +1 misses being stable by 0.15 eV. But its electron is taken to move with the conduction-band bottom from r²SCAN to HSE06, which adds 0.06 eV, while those at 0 aren't, in much the same structure. So it may be stable, and its energy and levels aren't settled. Whether a charge more negative than +1 is stable isn't known, since that turns on an energy that this method can't give.", "These numbers aren't settled, and are only for information. The charges that came out stable are +2 and 0. With the Fermi level at the valence-band top, the formation energy came out at 1.77 eV at a charge of +1 and 1.77 eV at 0. Counted from the valence-band top, the runs put the level (+2/0) at 0.14 eV. In mid-gap the formation energy came out at 1.77 eV.", "Its structure at a charge of +1 isn't described here, and may differ by bonds that are broken or made.", "The remaining notes are on the crystal's structure and ground state.", "In r²SCAN+rVV10, a gap as narrow as this crystal's is often half the real one, or less."]}, "run_times": {"this_property": ["Our DFT code, r²SCAN single point, 2 runs (12 atoms): 15 s (3×3×3 k-mesh) and 33 s (96 k-points) on 4 vCPUs (Intel Xeon).", "Our DFT code, r²SCAN single point with band energies, 2 runs (12 atoms, 4×4×4 k-mesh): 13 s (bands at 95 k-points) and 14 s (bands at 58 k-points) on 16 vCPUs.", "Our DFT code, r²SCAN single point with band energies, 2 runs (12 atoms): 27 s (63 k-points, bands at 4 k-points) and 33 s (4×4×4 k-mesh, bands at 22 k-points) on 4 vCPUs (Intel Xeon).", "Our DFT code, HSE06 single point with band energies, 2 runs (12 atoms, 36 k-points): 3.5 min (bands at 6 k-points) and 5.2 min (bands at 5 k-points) on 16 vCPUs (Intel Xeon).", "Our DFT code, r²SCAN DFPT permittivity and Born charges with their ground state (12 atoms, 3×3×3 k-mesh): 4.3 min on 16 vCPUs (Intel Xeon).", "Our DFT code, r²SCAN DFPT Γ-point phonons with their ground state (12 atoms, 3×3×3 k-mesh): 57 s on 16 vCPUs (Intel Xeon).", "pydefect, finite-size charge corrections, 7 runs: 2 to 3 s each on 4 vCPUs (AMD EPYC), summing to 16 s.", "Its runs, timed or not, include those on the perfect crystal, and any on an element, but not those behind its hull of competing phases."]}}